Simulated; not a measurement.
{"formula": "Tl3Ga9O2S13", "space_group": "P-6", "property": "band gap under pressure", "method": {"name": "r²SCAN, from cells of slightly less and more volume with the shape and atoms relaxed, at 0 K", "program": "dft", "known_error": "In our tests of r²SCAN on nine mostly stiff crystals without moments, the gap's dE/d ln V was on average 1.0 eV from the measured one and its dE/dP 7 meV per GPa, though a soft crystal's error per GPa can be many times that."}, "notes": ["The slopes leave out spin–orbit coupling, which can change them.", "The remaining notes are on the crystal's structure and ground state.", "The gap in r²SCAN is typically 20 to 30% too narrow, by our tests.", "With spin–orbit coupling a gap in r²SCAN is usually too narrow, so it needn't be nearer the real one than the gap without."], "values": {"gap_slope_with_pressure_meV_per_GPa": 73.8, "gap_slope_with_log_volume_eV": -2.87, "least_direct_gap_slope_with_log_volume_eV": -2.4, "hydrostatic_bulk_modulus_GPa": 39.0}, "structure": {"cell": {"a": 9.643, "c": 7.443}, "sites": [["Tl", "1a", 0, 0, 0], ["Tl", "1b", 0, 0, 0.5], ["Tl", "1c", "1/3", "2/3", 0], ["Ga", "3k", 0.072, 0.4566, 0.5], ["Ga", "6l", 0.4421, 0.2458, 0.2348], ["O", "2i", "2/3", "1/3", 0.2361], ["S", "1d", "1/3", "2/3", 0.5], ["S", "3j", 0.3616, 0.3337, 0], ["S", "3k", 0.3852, 0.3388, 0.5], ["S", "6l", 0.0222, 0.3176, 0.2453]], "relaxed_in": "r²SCAN", "starting_structure": "a calculated one from the Materials Project"}, "ground_state": {"method": "r²SCAN", "program": "dft", "energy_above_hull_meV_per_atom": 7, "band_gap_eV": 2.51, "band_gap_with_spin_orbit_eV": 2.32, "magnetic_order": "none"}, "notes_on_the_results": {"notes": ["With 2% less and more volume (steps of 0.02 in ln V), and the shape and atoms relaxed, the pressure changes by +0.82 and −0.74 GPa, which is a bulk modulus of 39.0 GPa. Each 1% of volume changes a by 0.35% and c by 0.30%.", "The r²SCAN gap changes by +55 meV when squeezed and by −60 meV when stretched, so dE/d ln V is −2.87 eV and dE/dP is 73.8 meV per GPa.", "The least direct gap changes by +45 meV when squeezed and by −51 meV when stretched, so its dE/d ln V is −2.40 eV and its dE/dP is 61.7 meV per GPa."]}, "run_times": {"this_property": ["r²SCAN relaxation in a fixed cell, 5 runs (27 atoms, 80 k-points): from 19 s (3 steps) to 43 s (5 steps) on 16 vCPUs (AMD EPYC), summing to 2.4 min.", "r²SCAN single point with band energies, 3 runs (27 atoms, 3×3×3 k-mesh, bands at 22 k-points): 18 to 19 s each on 16 vCPUs (AMD EPYC), summing to 56 s.", "Together these used 53 vCPU-minutes."]}}